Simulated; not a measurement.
{"formula": "Ta2Cu", "space_group": "I4/mmm", "property": "optical response and colour of a metal", "method": {"name": "r²SCAN", "program": "dft", "known_error": "In our tests on 21 metals, its reflectance near 633 nm missed the measured one by 4 percentage points in the median, but by 19 to 28 in copper, TiN and AuAl₂, and in an earlier test by 38 in VN."}, "notes": ["The spectrum is that of independent particles, without local fields or spin–orbit coupling. The free electrons' damping isn't calculated, but taken as 0.1 eV. The transitions between bands are smeared by 0.1 eV, and their lifetimes, which would smooth peaks and dips, are left out.", "A reflectance is a flat surface's at normal incidence, and the colour is that of its mirror reflection in daylight. They and ε are means over polarisations. The film is free-standing and has that mean ε, and the sunlight is AM1.5G. The sphere is far smaller than the wavelength, and a value for a range is a mean over photon energy. The dip is the lowest clear local minimum from 390 to 750 nm, and its place is only rough.", "r²SCAN puts the filled d bands of Cu too high, so any transitions from them begin too low, in a true metal by some tenths of an eV.", "The lowest plasmon is taken as the first energy at which ε₁ rises through zero with an ε₂ under 2, or under 5 if that zero is sharp. The strongest peak of energy loss can lie far higher. Over 8 eV ε₁ often grazes zero, so the plasmon can be many eV wide, and another zero could have counted. Its energy hasn't been tested against measurement."], "caution": "The crystal's structure or ground state is in some doubt; see the notes after the results.", "structure": {"cell": {"a": 2.769, "c": 12.478}, "sites": [["Ta", "4e", 0, 0, 0.3426], ["Cu", "2a", 0, 0, 0]], "relaxed_in": "r²SCAN", "starting_structure": "a calculated one from the Alexandria database"}, "values": {"unscreened_plasma_energy_of_free_electrons_eV": 6.24, "least_unscreened_plasma_energy_over_polarisations_eV": 4.66, "polarisation_of_plasmon_and_onset": "across c", "lowest_plasmon_eV": 20.19, "interband_onset_eV": null, "reflectance_percent": {"450 nm": 56, "550 nm": 54, "633 nm": 55, "650 nm": 56}, "permittivity_at_633_nm": {"ε1": -2.1, "ε2": 19}, "dip_in_reflectance": {"wavelength_nm": 490, "reflectance_percent": 51}, "interband_ε2": {"0.5 eV": 52, "0.75 eV": 44, "1 eV": 37, "1.25 eV": 34, "1.5 eV": 26, "2 eV": 19, "3 eV": 17, "5 eV": 12}, "plasmonic_quality_−ε1/ε2_at_633_nm": 0.11, "colour_CIELAB": {"L*": 78, "a*": 3, "b*": -1, "C*": 3}, "sunlight_absorbed_by_an_opaque_piece_percent": 36, "daylight_through_a_10_nm_film_percent": 23, "width_of_hyperbolic_range_eV": 0.0, "absorption_of_a_small_sphere_in_water_um2_per_um3": {"400 to 700 nm": 14, "700 to 1350 nm": 4.4}, "mean_interband_ε2_from_800_to_2500_nm": 38}, "ground_state": {"method": "r²SCAN", "program": "dft", "energy_above_hull_meV_per_atom": 79, "magnetic_order": "none"}, "notes_on_the_results": {"notes": ["The free electrons' plasma energy is 6.24 eV (6.9 across c and 4.7 along c). The plasmon is given for light polarised across c, where the crystal conducts best. That polarisation's ε₁ first rises through zero at 2.40 eV, but with an ε₂ of 18 that is too damped to count as a plasmon. The lowest zero that is sharp, or has little loss, is the plasmon at 20.19 eV.", "Up to 8 eV, the mean ε₂ of the transitions between bands has a local peak of 14 at 5.2 eV. For light polarised across c, the ε₂ of the transitions between bands is already over 1 at 0.3 eV, the lowest energy that is looked at, so no onset is given. A clear window, in which it stays under 1 just above the plasmon, is looked for only where the plasmon lies under 5 eV.", "At 633 nm, by axis, ε is −3.6 + 19i across c and 0.80 + 19i along c. Depending on the polarisation, it reflects 57% across c and 52% along c, a contrast of 4 points by the unrounded values.", "The absorption of a small sphere of it in water has no strong, clear peak between 0.5 and 5 eV, but rises to 41 μm² per μm³ by 5 eV. The sphere's plasmon needs ε₁ near −3.5 and a small ε₂.", "From 4.46 eV to 5.34 eV, ε₁ is negative for one polarisation and positive for another, and that is the widest of several such stretches. But to count as hyperbolic it has to be larger in size than ε₂ in both, and no such range is 0.05 eV wide. Within that stretch it comes nearest at 4.80 eV, where ε is −2.8 + 14i across c and 2.3 + 9.7i along c.", "The remaining notes are on the crystal's structure and ground state.", "Another structure of this formula, one built by analogy with a form of Ta₂Au, in space group P4_2/mnm, lies 26 meV per atom below the crystal."]}, "run_times": {"this_property": ["r²SCAN single point with independent-particle optics (3 atoms, 1,600 k-points, 50 bands, k·p interpolation between the k-points): 37 s on 4 vCPUs (Intel Xeon)."]}}